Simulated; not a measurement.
{"defect": "interstitial O", "place": "0.5 Å into the GaN from interface 1, GaN(1-100) under SiO₂", "stack": "SiO₂ on GaN(1-100)", "series": ["interstitial O in a stack of SiO₂ on GaN(1-100), by its depth at interface 1, GaN(1-100) under SiO₂"], "model": "The clean cell has 269 atoms and is 12.7 × 10.4 Å in the plane. It repeats 13 Å of GaN and 12 Å of amorphous SiO₂, with no vacuum. In the plane the GaN has r²SCAN's lattice constant (a = 3.184 Å). The film is one small, fully bonded network of about 2.2 g/cm³, which stands in for the glass. Each face has seven Ga–O and seven N–Si bonds to the film. The cell is one of 48 networks that were annealed by switching bonds under a model of springs, with four H atoms on chosen sorts of site. The learned potential PET-MAD relaxed the lowest, and r²SCAN chose among eight for a low energy, a clean gap, a small field in the channel and a usual density. The cell was aged until 47 anneals and pushes with PET-MAD proposed nothing that r²SCAN put 0.01 eV lower. r²SCAN then relaxed its atoms and its period. A real interface has many local structures, and this is only one.", "method": "Plane-wave PAW DFT in our DFT code, with waves that fade out about a cutoff of 510 eV and end at 561, the one k-point (¼, ¼, ¼) and 0.01 eV of Gaussian smearing. The meta-GGA r²SCAN and the screened hybrid HSE06 each relaxed all the atoms, at a fixed lattice. The learned potential PET-MAD, which knows no charge, relaxed 78 starts near this site and proposed 31 forms. Rough neutral single points, and then the relaxed states' orbitals, suggested which charges could be stable with the Fermi level between about -0.2 and 3.5 eV on HSE06's scale below. No charge past ±4 was tried, nor past ±2 in a cell that differs from the clean one only by an O atom or an added H. r²SCAN relaxed the likeliest forms, and some that were built by rule, with the charge +2, +1, 0, −1 or −2. In each charge that it held, it also relaxed any new form among the lowest two that another learned potential found from those forms and 32 or more distortions. That search had two rounds, whose starts and forms are counted together, repeats included. The second had more and other distortions, and handed up to twice as many forms to r²SCAN. HSE06 relaxed the lowest of them and further starts, with the charge +2, +1, 0, −1 or −2. Each charge's lowest state was then solved again, in every functional, with a free spin and a search for lower electronic states. A charge counts only if it stays at the defect. Its periodic images are removed by this study's own solution of Komsa and Pasquarello's model, with a Gaussian charge and a fitted dipole between layers of calculated permittivity, lined up at the far atoms. As a check, HSE06 relaxed each state again in a cell of twice the area, without that search. A layer's band edges are calculated apart, in the same functional on a k-mesh, and lined up by the potential at its inner atoms. They are the bulk material's, and lack a thin layer's confinement, though a monolayer's are those of the lone sheet. A crystal's have r²SCAN's shift from spin–orbit coupling, which nothing else has, and a glass's lie in the tails of its bands. No energy has vibrations or temperature.", "known_errors": "Against 10 measured levels of dangling bonds at Si and SiC under SiO₂, HSE06 was 0.58 eV off on average (28% of the gap). That failed our check, as it did no better between like cases than predicting no change. On Si its +1/0 levels were on average 0.31 eV too low (28%), and its 0/−1 levels 0.13 eV too high (12%). On SiC those of a C adatom over a second-layer C, which may not be the measured centre, were 2.01 eV too high (62%). On the hollow site, which was tried afterwards, its +1/0 level was 0.43 eV too low (13%), and its 0/−1 level 0.92 eV too high (28%). Against 46 measured levels of main-group defects in bulk crystals, placed in the middle of such stacks' channels, HSE06 gave a value for 43, and was 0.13 eV off on average (7% of the gap). That missed our marks, but beat predicting no change between like cases. Against 24 measured levels of transition metals placed likewise, HSE06 was 0.18 eV off on average (13% of the gap). That passed our check. Against 9 measured levels in insulators, which are less surely assigned, HSE06 gave a value for 7, and was 0.54 eV off on average (8% of the insulator's calculated gap), mostly too low. That missed our marks, but beat predicting no change between like cases. Against 36 measured valence offsets at insulators, HSE06 was 0.73 eV off on average (36% of their size), mostly too low. That missed our marks, but beat predicting no change between like cases. HSE06's isotropic hyperfine couplings were a median of 22% from 9 measured ones. That missed our marks, but beat predicting no change between like cases. A 4×4 k-mesh moved r²SCAN's formation energies of seven defects by up to 0.03 eV (about 1%) in a stack on Si that is 12 Å wide, and a Si vacancy's by 0.18 eV (about 5%) in one of 11 Å. The search for forms had one round unless the method says two, and it can miss a lower one, above all in a glass. After one round, a harder search put some charge over 0.1 eV lower in r²SCAN in 18 of 70 random defects, by 0.55 eV on average (19% of those formation energies) and up to 1.3. After two, a third round did so in 8 of 50 others, by 0.47 eV on average (23% of those formation energies) and up to 1.0. A state with fewer than two unpaired electrons had our DFT code's light search for lower electronic states, and its standard one lowered none of 180 such states. In 139 defects, VASP's r²SCAN levels on the same structures differed by 0.02 eV on average (0.8% of the first layer's HSE06 gap).", "notes": ["In HSE06 these atoms have left their sites in the clean stack, by up to 2.7 Å: in charge +2, N119. The energies and levels of such a charge include that rearrangement.", "In HSE06's charge +2 the added atom has pushed one of the stack's own over 2 Å away. The place given is the added atom's, and the trap may lie several Å from it.", "In charge +2 it lies 3.7 Å into the GaN from interface 1, GaN(1-100) under SiO₂.", "In charge −1 it lies 1.6 Å into the GaN from interface 1, GaN(1-100) under SiO₂.", "In charge −2 it lies 2.0 Å into the GaN from interface 1, GaN(1-100) under SiO₂."], "conventions": "Edges, levels and orbitals count from each functional's own valence edge of GaN, where that layer comes nearest to the defect. A formation energy has the Fermi level there, and exchanges atoms with O₂ molecules. Atoms keep their numbers in the clean stack. The near atoms' places count from the defect's centre, with z across the layers. Each is at its periodic image nearest that, so a bond may cross the cell's edge. An IAO charge is an atom's charge in our DFT code's intrinsic atomic orbitals. A distortion includes any shift of whole layers against each other, which so small a cell can exaggerate.", "band_edges_eV": {"HSE06": {"GaN": {"valence": 0.0, "conduction": 3.21}, "amorphous SiO₂": {"valence": -0.89, "conduction": 6.58}}, "HISS": {"GaN": {"valence": 0.0, "conduction": 4.06}, "amorphous SiO₂": {"valence": -1.15, "conduction": 7.39}}, "TASK": {"GaN": {"valence": 0.0, "conduction": 3.11}, "amorphous SiO₂": {"valence": -0.74, "conduction": 7.75}}, "r²SCAN": {"GaN": {"valence": 0.0, "conduction": 2.36}, "amorphous SiO₂": {"valence": -0.61, "conduction": 5.75}}, "G₀W₀ from HSE06, in the bulk crystal, on HSE06's scale, with no like correction to the defect's levels": {"known_error": "G₀W₀'s edges aren't shown to be better than the hybrids'. It has no vertex terms or vibrations, its gap of Si is 1.41 eV, or 26% over the 1.12 measured at room temperature, and a start from r²SCAN made seven crystals' gaps 6 to 15% narrower.", "GaN": {"valence": -0.8, "conduction": 3.11}}}, "lowest held charges as the Fermi level rises through the gap of GaN": {"HSE06": ["+2", "+1", "0", "−2"], "HISS": ["+2", "+1", "0", "−2"], "TASK": ["+2", "0", "−2"], "r²SCAN": ["+2", "+1", "0", "−2"]}, "charge_transition_levels": [{"charges": "+2/+1", "eV": {"HSE06": 0.63, "HISS": 0.88, "TASK": 0.41, "r²SCAN": 0.14}, "against GaN": {"in the gap": ["HSE06", "HISS", "TASK", "r²SCAN"]}, "in_HSE06": {"both_charges_can_be_the_lowest": true, "mass_weighted_distortion_angstrom_root_u": 22.4, "note": "The two charges differ in their bonds, so the distortion and any relaxation energy include that rebonding, which may have a barrier.", "from the edges of GaN, eV": {"over_valence": 0.63, "under_conduction": 2.58}, "from the edges of amorphous SiO₂, eV": {"over_valence": 1.53, "under_conduction": 5.94}, "at the fixed atoms of charge +2": {"vertical_level_eV": 2.44, "relaxation_energy_eV": 1.8}, "eV in a cell of twice the area": 0.47}}, {"charges": "+1/0", "eV": {"HSE06": 0.81, "HISS": 1.14, "TASK": 0.28, "r²SCAN": 0.29}, "against GaN": {"in the gap": ["HSE06", "HISS", "TASK", "r²SCAN"]}, "in_HSE06": {"both_charges_can_be_the_lowest": true, "mass_weighted_distortion_angstrom_root_u": 2.4, "from the edges of GaN, eV": {"over_valence": 0.81, "under_conduction": 2.4}, "from the edges of amorphous SiO₂, eV": {"over_valence": 1.7, "under_conduction": 5.77}, "at the fixed atoms of charge +1": {"vertical_level_eV": 2.0, "relaxation_energy_eV": 1.19}, "at the fixed atoms of charge 0": {"vertical_level_eV": -0.14, "relaxation_energy_eV": 0.94}, "eV in a cell of twice the area": 0.81}}, {"charges": "0/−1", "eV": {"HSE06": 3.03, "HISS": 3.48, "TASK": 2.18, "r²SCAN": 2.18}, "against GaN": {"in the gap": ["HSE06", "HISS", "TASK", "r²SCAN"]}, "in_HSE06": {"both_charges_can_be_the_lowest": false, "mass_weighted_distortion_angstrom_root_u": 8.2, "note": "The two charges differ in their bonds, so the distortion and any relaxation energy include that rebonding, which may have a barrier.", "from the edges of GaN, eV": {"over_valence": 3.03, "under_conduction": 0.18}, "from the edges of amorphous SiO₂, eV": {"over_valence": 3.92, "under_conduction": 3.55}, "at the fixed atoms of charge −1": {"vertical_level_eV": 0.1, "relaxation_energy_eV": 2.93}, "eV in a cell of twice the area": 3.08}}, {"charges": "0/−2", "eV": {"HSE06": 2.82, "HISS": 3.32, "TASK": 2.15, "r²SCAN": 2.13}, "against GaN": {"in the gap": ["HSE06", "HISS", "TASK", "r²SCAN"]}, "in_HSE06": {"both_charges_can_be_the_lowest": true, "mass_weighted_distortion_angstrom_root_u": 9.8, "note": "The two charges differ in their bonds, so the distortion and any relaxation energy include that rebonding, which may have a barrier.", "from the edges of GaN, eV": {"over_valence": 2.82, "under_conduction": 0.39}, "from the edges of amorphous SiO₂, eV": {"over_valence": 3.72, "under_conduction": 3.76}, "eV in a cell of twice the area": 2.89}}, {"charges": "−1/−2", "eV": {"HSE06": 2.62, "HISS": 3.16, "TASK": 2.11, "r²SCAN": 2.07}, "against GaN": {"in the gap": ["HSE06", "HISS", "TASK", "r²SCAN"]}, "in_HSE06": {"both_charges_can_be_the_lowest": false, "mass_weighted_distortion_angstrom_root_u": 3.3, "from the edges of GaN, eV": {"over_valence": 2.62, "under_conduction": 0.59}, "from the edges of amorphous SiO₂, eV": {"over_valence": 3.51, "under_conduction": 3.96}, "at the fixed atoms of charge −1": {"vertical_level_eV": 4.11, "relaxation_energy_eV": 1.49}, "at the fixed atoms of charge −2": {"vertical_level_eV": 1.3, "relaxation_energy_eV": 1.32}, "eV in a cell of twice the area": 2.7}}], "U = E(q+1) + E(q−1) − 2E(q), in eV, by q": {"+1": {"HSE06": 0.17, "HISS": 0.26, "TASK": -0.13, "r²SCAN": 0.15}, "0": {"HSE06": 2.22, "HISS": 2.34, "TASK": 1.9, "r²SCAN": 1.89}, "−1": {"HSE06": -0.41, "HISS": -0.33, "TASK": -0.07, "r²SCAN": -0.11}}, "charge_states": [{"charge": "+2", "formation_energy_eV": {"HSE06": -1.52, "HISS": -2.38, "r²SCAN": -0.56}, "in_HSE06": {"net_spin_moment_mu_B": 2, "atoms": [{"atom": "O270", "bonds_angstrom": {"Ga105": 1.87, "Ga99": 1.896, "Ga117": 1.921}, "bond_angles_degrees": [107.9, 114.6, 115.1], "iao_charge": -0.75}, {"atom": "N120", "bonds_angstrom": {"N119": 1.258, "Ga137": 2.034, "Ga106": 2.038}, "bond_angles_degrees": [108.4, 115.5, 136.0], "iao_charge": -0.27, "iao_charge_in_the_clean_stack": -0.85}, {"atom": "N119", "bonds_angstrom": {"N120": 1.258, "Ga105": 1.934, "Ga118": 1.974}, "bond_angles_degrees": [110.7, 117.0, 130.5], "iao_charge": -0.31, "iao_charge_in_the_clean_stack": -0.85}, {"atom": "Ga99", "bonds_angstrom": {"O270": 1.896, "N128": 1.916, "N87": 1.92, "N100": 1.933}, "bond_angles_degrees": [103.2, 106.6, 108.2, 111.1, 111.8, 115.2], "iao_charge": 0.91, "iao_charge_in_the_clean_stack": 0.85}, {"atom": "Ga105", "bonds_angstrom": {"O270": 1.87, "N88": 1.88, "N107": 1.902, "N119": 1.934}, "bond_angles_degrees": [94.1, 103.2, 111.2, 111.7, 116.1, 117.3], "iao_charge": 0.93, "iao_charge_in_the_clean_stack": 0.85}, {"atom": "Ga117", "bonds_angstrom": {"N130": 1.909, "N98": 1.917, "O270": 1.921, "N103": 1.935}, "bond_angles_degrees": [105.6, 108.9, 109.4, 110.3, 110.5, 112.0], "iao_charge": 0.92, "iao_charge_in_the_clean_stack": 0.84}, {"atom": "Ga118", "bonds_angstrom": {"N135": 1.896, "N103": 1.905, "N104": 1.906, "N119": 1.974}, "bond_angles_degrees": [92.6, 99.9, 110.9, 112.5, 117.9, 119.4], "iao_charge": 0.86, "iao_charge_in_the_clean_stack": 0.85}, {"atom": "Ga131", "bonds_angstrom": {"N132": 1.923, "N148": 1.99, "N155": 1.999, "O200": 2.106}, "bond_angles_degrees": [74.6, 85.5, 117.6, 119.5, 120.2, 126.1], "iao_charge": 0.95, "iao_charge_in_the_clean_stack": 0.88}], "new_bonds_angstrom": {"Ga99–O270": 1.9, "Ga105–O270": 1.87, "Ga117–O270": 1.92, "Ga118–N119": 1.97, "N119–N120": 1.26, "Ga131–O200": 2.11}, "broken_bonds_angstrom": {"Ga99–N119": 4.54, "Ga105–N120": 2.74, "Ga117–N119": 3.2, "Ga118–N120": 2.69, "N119–Ga131": 4.22}, "largest_move_of_a_host_atom_angstrom": {"within 5 Å": 2.69, "beyond": 0.48}, "hirshfeld_spins": {"N120": 0.77, "N119": 0.7}, "hyperfine_couplings_MHz": [{"atom": "Ga105", "isotope": "Ga-69", "isotropic": 97.4, "principal_values": [84.1, 85.4, 122.8]}, {"atom": "Ga118", "isotope": "Ga-69", "isotropic": 56.5, "principal_values": [45.0, 45.9, 78.5]}, {"atom": "Ga106", "isotope": "Ga-69", "isotropic": 45.1, "principal_values": [35.1, 35.2, 64.9]}, {"atom": "Ga137", "isotope": "Ga-69", "isotropic": 30.8, "principal_values": [20.2, 20.4, 51.8]}], "included_correction_for_periodic_images_eV": 0.28, "near_atoms_angstrom": {"N155": [0.79, 0.43, 0.42], "Ga131": [-0.94, 1.33, -0.05], "Ga153": [0.62, -1.52, -0.28], "Si169": [1.36, 0.44, 2.19], "N148": [-2.61, 0.26, 0.1], "N130": [-0.99, -2.1, -1.24], "Ga137": [2.3, 1.25, -0.62], "O260": [0.47, -2.46, 1.23], "Ga147": [-2.57, -1.65, -0.16], "O258": [0.58, -0.62, 3.09], "N132": [-0.93, 2.94, -1.11], "N135": [2.2, -2.17, -1.23], "O270": [-1.09, 0.3, -3.22], "O200": [-2.18, 2.4, 1.27], "Si183": [-2.91, 0.98, 1.71], "N119": [1.68, 0.07, -3.1], "H161": [0.53, 3.26, 1.29], "Ga117": [-1.04, -1.62, -3.08], "O212": [-2.2, 0.25, 2.93], "N120": [2.6, 0.73, -2.57], "Ga118": [2.12, -1.86, -3.1], "Ga105": [0.36, 1.05, -4.12], "N103": [0.51, -2.31, -4.01], "Ga99": [-2.68, 1.0, -3.99], "N107": [0.59, 2.93, -3.92], "N128": [-4.13, 0.36, -2.93], "N98": [-2.63, -2.24, -3.95], "N100": [-2.57, 2.93, -3.92], "Ga106": [4.02, 1.12, -3.98], "N88": [0.54, 0.34, -5.85], "N104": [3.8, -2.23, -3.92], "N87": [-2.62, 0.35, -5.79]}}, "change of HSE06's formation energy in a cell of twice the area, eV": 0.12, "higher_forms_without_the_electronic_search": {"r²SCAN": [{"eV_higher": 0.14, "net_spin_moment_mu_B": 2, "new_bonds_angstrom": {"Ga70–N119": 1.97, "N88–N119": 1.26, "Ga99–O270": 1.93, "Ga105–O270": 1.88, "Ga117–O270": 1.93, "Ga131–O200": 2.13}, "broken_bonds_angstrom": {"Ga70–N88": 2.66, "N88–Ga105": 2.73, "Ga99–N119": 3.97, "Ga117–N119": 3.89, "N119–Ga131": 5.78}}, {"eV_higher": 0.2, "net_spin_moment_mu_B": 2, "new_bonds_angstrom": {"Ga86–N119": 1.97, "N88–N119": 1.27, "Ga99–O270": 1.95, "Ga105–O270": 1.89, "Ga117–O270": 1.94, "Ga131–O200": 2.17}, "broken_bonds_angstrom": {"Ga86–N88": 2.68, "N88–Ga105": 2.72, "Ga99–N119": 3.6, "Ga117–N119": 3.2, "N119–Ga131": 5.5}}, {"eV_higher": 0.64, "net_spin_moment_mu_B": 0, "new_bonds_angstrom": {"Ga99–O270": 1.87, "Ga105–O270": 1.89, "Ga117–O270": 1.91, "Ga118–N119": 2.21, "N119–N120": 1.26, "Ga131–O200": 2.13}, "broken_bonds_angstrom": {"Ga99–N119": 4.36, "Ga105–N120": 2.74, "Ga117–N119": 3.02, "Ga118–N120": 2.58, "N119–Ga131": 3.7}}, {"eV_higher": 0.88, "net_spin_moment_mu_B": 0, "new_bonds_angstrom": {"Ga70–N119": 1.96, "N88–N119": 1.26, "Ga99–O270": 1.94, "Ga105–O270": 1.89, "Ga117–O270": 1.93, "Ga131–O200": 2.13}, "broken_bonds_angstrom": {"Ga70–N88": 2.72, "N88–Ga105": 2.67, "Ga99–N119": 3.9, "Ga117–N119": 3.91, "N119–Ga131": 5.76}}, {"eV_higher": 0.93, "net_spin_moment_mu_B": 0, "new_bonds_angstrom": {"Ga86–N119": 1.97, "N88–N119": 1.26, "Ga99–O270": 1.95, "Ga105–O270": 1.91, "Ga117–O270": 1.94, "Ga131–O200": 2.15}, "broken_bonds_angstrom": {"Ga86–N88": 2.68, "N88–Ga105": 2.71, "Ga99–N119": 3.46, "Ga117–N119": 3.14, "N119–Ga131": 5.49}}, {"eV_higher": 1.57, "net_spin_moment_mu_B": 0, "new_bonds_angstrom": {"N119–O270": 1.35, "Ga131–O270": 1.96}, "broken_bonds_angstrom": {"N119–Ga131": 3.22}}, {"eV_higher": 1.73, "net_spin_moment_mu_B": 0, "new_bonds_angstrom": {"Ga99–O270": 1.98, "Ga117–O270": 2.01, "N119–O270": 1.34}, "broken_bonds_angstrom": {"Ga99–N119": 2.89, "Ga117–N119": 2.74}}, {"eV_higher": 2.07, "net_spin_moment_mu_B": 0, "new_bonds_angstrom": {"Ga117–O270": 2.0, "Ga129–O270": 1.99, "N130–O270": 1.31}, "broken_bonds_angstrom": {"Ga117–N130": 2.71, "Ga129–N130": 2.89}}]}}, {"charge": "+1", "formation_energy_eV": {"HSE06": -0.88, "HISS": -1.49, "r²SCAN": -0.43}, "in_HSE06": {"net_spin_moment_mu_B": 1, "atoms": [{"atom": "O270", "bonds_angstrom": {"N155": 1.345, "Ga153": 2.005, "Ga131": 2.031}, "bond_angles_degrees": [110.3, 116.7, 120.5], "iao_charge": -0.38}, {"atom": "N155", "bonds_angstrom": {"O270": 1.345, "Si169": 1.858, "Ga137": 2.071}, "bond_angles_degrees": [108.1, 118.1, 131.1], "iao_charge": -0.26, "iao_charge_in_the_clean_stack": -0.88}, {"atom": "Ga131", "bonds_angstrom": {"N132": 1.906, "N119": 1.923, "N148": 1.951, "O270": 2.031}, "bond_angles_degrees": [88.0, 107.3, 110.3, 114.7, 117.5, 118.0], "iao_charge": 0.92, "iao_charge_in_the_clean_stack": 0.88}, {"atom": "Ga153", "bonds_angstrom": {"O260": 1.773, "N130": 1.889, "N135": 1.905, "O270": 2.005}, "bond_angles_degrees": [97.7, 101.1, 109.7, 110.9, 116.9, 118.6], "iao_charge": 0.99, "iao_charge_in_the_clean_stack": 0.93}], "new_bonds_angstrom": {"Ga131–O270": 2.03, "Ga153–O270": 2.0, "N155–O270": 1.35}, "broken_bonds_angstrom": {"Ga131–N155": 2.95, "Ga153–N155": 2.78}, "largest_move_of_a_host_atom_angstrom": {"within 5 Å": 0.67, "beyond": 0.28}, "hirshfeld_spins": {"N155": 0.62, "O270": 0.18}, "hyperfine_couplings_MHz": [{"atom": "N155", "isotope": "N-14", "isotropic": 39.5, "principal_values": [0.1, 2.1, 116.1]}, {"atom": "O270", "isotope": "O-17", "isotropic": -18.5, "principal_values": [-82.9, 12.3, 15.0]}, {"atom": "H161", "isotope": "H-1", "isotropic": 74.5, "principal_values": [70.5, 72.1, 81.1]}, {"atom": "Ga153", "isotope": "Ga-69", "isotropic": 39.8, "principal_values": [31.1, 32.8, 55.6]}], "localised_orbitals": [{"eV": 1.55, "spin": "down", "filling": 0.0, "share_on_the_near_atoms": 0.9, "largest_shares": {"N155": 0.58, "O270": 0.15}}], "included_correction_for_periodic_images_eV": 0.12, "near_atoms_angstrom": {"O270": [0.08, 0.02, 0.07], "N155": [1.18, 0.65, 0.52], "Ga131": [-1.22, 0.98, -1.16], "Ga153": [0.49, -1.89, -0.37], "N148": [-2.67, 0.26, -0.08], "Ga137": [2.38, 1.09, -1.11], "N130": [-1.11, -2.29, -1.28], "Si169": [1.58, 0.53, 2.33], "O260": [0.46, -2.62, 1.24], "Ga147": [-2.64, -1.7, -0.21], "N119": [-1.04, 0.33, -2.96], "O258": [0.69, -0.56, 3.09], "N132": [-1.01, 2.88, -1.22], "N135": [2.15, -2.23, -1.24], "H161": [0.52, 3.08, 1.22], "Si183": [-2.89, 1.02, 1.56], "O212": [-2.11, 0.35, 2.8]}}, "change of HSE06's formation energy in a cell of twice the area, eV": -0.04, "higher_forms_without_the_electronic_search": {"r²SCAN": [{"eV_higher": 0.7, "net_spin_moment_mu_B": 1, "new_bonds_angstrom": {"N119–O270": 1.35, "Ga131–O270": 1.95}, "broken_bonds_angstrom": {"N119–Ga131": 3.12}}, {"eV_higher": 0.81, "net_spin_moment_mu_B": 1, "new_bonds_angstrom": {"Ga99–O270": 1.86, "Ga105–O270": 1.9, "Ga117–O270": 1.91, "Ga118–N119": 1.92, "N119–N120": 1.36, "Ga131–O200": 2.18}, "broken_bonds_angstrom": {"Ga99–N119": 4.43, "Ga105–N120": 2.7, "Ga117–N119": 3.01, "Ga118–N120": 2.57, "N119–Ga131": 3.82}}, {"eV_higher": 1.09, "net_spin_moment_mu_B": 1, "new_bonds_angstrom": {"Ga117–O270": 1.93, "Ga129–O270": 1.93, "N130–O270": 1.37}, "broken_bonds_angstrom": {"Ga117–N130": 2.64, "Ga129–N130": 2.89}}, {"eV_higher": 1.15, "net_spin_moment_mu_B": 1, "new_bonds_angstrom": {"Ga86–N119": 1.91, "N88–N119": 1.35, "Ga99–O270": 2.13, "Ga105–O270": 1.99, "Ga117–O270": 2.02, "Ga131–O270": 2.14}, "broken_bonds_angstrom": {"Ga86–N88": 2.55, "N88–Ga105": 2.68, "Ga99–N119": 3.3, "Ga117–N119": 2.98, "N119–Ga131": 4.73}}, {"eV_higher": 1.25, "net_spin_moment_mu_B": 1, "new_bonds_angstrom": {"Ga70–N119": 1.88, "N88–N119": 1.34, "Ga99–O270": 1.94, "Ga105–O270": 1.91, "Ga117–O270": 1.93, "Ga131–O200": 2.17}, "broken_bonds_angstrom": {"Ga70–N88": 2.68, "N88–Ga105": 2.67, "Ga99–N119": 3.93, "Ga117–N119": 3.89, "N119–Ga131": 5.74}}]}}, {"charge": "0", "formation_energy_eV": {"HSE06": -0.07, "HISS": -0.35, "r²SCAN": -0.14}, "in_HSE06": {"net_spin_moment_mu_B": 0, "atoms": [{"atom": "O270", "bonds_angstrom": {"N155": 1.439, "Ga153": 1.9, "Ga131": 1.904}, "bond_angles_degrees": [98.4, 122.6, 125.4], "iao_charge": -0.46}, {"atom": "Ga131", "bonds_angstrom": {"O270": 1.904, "N132": 1.911, "N119": 1.951, "N148": 1.966}, "bond_angles_degrees": [89.0, 106.0, 110.0, 115.4, 117.6, 118.6], "iao_charge": 0.93, "iao_charge_in_the_clean_stack": 0.88}, {"atom": "N155", "bonds_angstrom": {"O270": 1.439, "Si169": 1.746, "Ga137": 1.925}, "bond_angles_degrees": [109.1, 118.7, 132.1], "iao_charge": -0.62, "iao_charge_in_the_clean_stack": -0.88}, {"atom": "Ga153", "bonds_angstrom": {"O260": 1.777, "O270": 1.9, "N130": 1.925, "N135": 1.929}, "bond_angles_degrees": [97.0, 105.7, 106.8, 109.2, 115.7, 120.9], "iao_charge": 1.02, "iao_charge_in_the_clean_stack": 0.93}], "new_bonds_angstrom": {"Ga131–O270": 1.9, "Ga153–O270": 1.9, "N155–O270": 1.44}, "broken_bonds_angstrom": {"Ga131–N155": 2.98, "Ga153–N155": 2.55}, "largest_move_of_a_host_atom_angstrom": {"within 5 Å": 0.65, "beyond": 0.21}, "localised_orbitals": [{"eV": 0.21, "spin": "both", "filling": 1.0, "share_on_the_near_atoms": 0.84, "largest_shares": {"N155": 0.51, "O270": 0.13}}], "included_correction_for_periodic_images_eV": 0.0, "near_atoms_angstrom": {"O270": [0.0, 0.0, 0.0], "N155": [1.27, 0.47, 0.48], "Ga153": [0.49, -1.8, -0.35], "Ga131": [-1.19, 0.98, -1.12], "N148": [-2.7, 0.26, -0.09], "Si169": [1.57, 0.48, 2.2], "Ga137": [2.34, 1.03, -1.02], "N130": [-1.12, -2.3, -1.29], "O260": [0.43, -2.63, 1.23], "Ga147": [-2.64, -1.7, -0.22], "N119": [-1.04, 0.33, -2.96], "O258": [0.72, -0.59, 3.05], "N132": [-1.0, 2.88, -1.22], "N135": [2.14, -2.23, -1.23], "Si183": [-2.88, 1.0, 1.54], "H161": [0.48, 3.21, 1.28], "O212": [-2.1, 0.33, 2.78]}}, "change of HSE06's formation energy in a cell of twice the area, eV": -0.03, "higher_forms_without_the_electronic_search": {"HSE06": [{"eV_higher": 0.8, "net_spin_moment_mu_B": 2, "new_bonds_angstrom": {"Ga131–O270": 1.91, "Ga137–O270": 1.89, "Ga153–O270": 1.87}, "broken_bonds_angstrom": {"Ga131–N155": 2.66, "Ga137–N155": 3.48, "Ga153–N155": 3.42}}], "r²SCAN": [{"eV_higher": 0.3, "net_spin_moment_mu_B": 0, "new_bonds_angstrom": {"N119–O270": 1.47, "Ga131–O270": 1.85}, "broken_bonds_angstrom": {"N119–Ga131": 3.01}}, {"eV_higher": 0.59, "net_spin_moment_mu_B": 2, "new_bonds_angstrom": {"Ga131–O270": 1.91, "Ga137–O270": 1.89, "Ga153–O270": 1.87}, "broken_bonds_angstrom": {"Ga131–N155": 2.59, "Ga137–N155": 3.47, "Ga153–N155": 3.42}}, {"eV_higher": 0.7, "net_spin_moment_mu_B": 0, "new_bonds_angstrom": {"N119–O270": 1.46, "Ga131–O270": 1.85}, "broken_bonds_angstrom": {"N119–Ga131": 3.08}}, {"eV_higher": 1.16, "net_spin_moment_mu_B": 0, "new_bonds_angstrom": {"Ga99–O270": 1.84, "Ga117–O270": 2.21, "N119–O270": 1.5}, "broken_bonds_angstrom": {"Ga99–N119": 3.0}}, {"eV_higher": 1.26, "net_spin_moment_mu_B": 0, "new_bonds_angstrom": {"Ga117–O270": 1.87, "Ga129–O270": 1.91, "N130–Ga131": 2.19, "N130–O270": 1.48}, "broken_bonds_angstrom": {"Ga117–N130": 2.61, "Ga129–N130": 3.02}}]}}, {"charge": "−1", "formation_energy_eV": {"HSE06": 2.95, "HISS": 3.13, "r²SCAN": 2.04}, "in_HSE06": {"net_spin_moment_mu_B": 1, "atoms": [{"atom": "O270", "bonds_angstrom": {"Ga131": 1.789, "Ga153": 1.914, "Ga137": 1.944}, "bond_angles_degrees": [100.3, 127.5, 129.2], "iao_charge": -0.74}, {"atom": "N155", "bonds_angstrom": {"Si169": 1.691, "Ga137": 2.031, "Ga153": 2.083}, "bond_angles_degrees": [92.0, 130.1, 137.8], "iao_charge": -0.75, "iao_charge_in_the_clean_stack": -0.88}, {"atom": "Ga131", "bonds_angstrom": {"O270": 1.789, "N132": 1.915, "N119": 1.962, "N148": 1.978}, "bond_angles_degrees": [86.5, 110.3, 111.6, 113.3, 114.6, 117.4], "iao_charge": 0.93, "iao_charge_in_the_clean_stack": 0.88}], "new_bonds_angstrom": {"Ga131–O270": 1.79, "Ga137–O270": 1.94, "Ga153–O270": 1.91}, "broken_bonds_angstrom": {"Ga131–N155": 3.6}, "largest_move_of_a_host_atom_angstrom": {"within 5 Å": 1.1, "beyond": 0.47}, "hirshfeld_spins": {"N155": 0.68, "O270": 0.13}, "hyperfine_couplings_MHz": [{"atom": "N155", "isotope": "N-14", "isotropic": 32.6, "principal_values": [-5.3, -4.3, 107.2]}, {"atom": "O270", "isotope": "O-17", "isotropic": -38.2, "principal_values": [-88.6, -13.1, -12.9]}, {"atom": "Ga153", "isotope": "Ga-69", "isotropic": -73.0, "principal_values": [-74.8, -74.2, -69.8]}, {"atom": "Si169", "isotope": "Si-29", "isotropic": 31.5, "principal_values": [24.7, 34.2, 35.7]}], "localised_orbitals": [{"eV": 0.34, "spin": "up", "filling": 1.0, "share_on_the_near_atoms": 0.7, "largest_shares": {"N155": 0.27, "O270": 0.25, "N119": 0.1, "O221": 0.06}}, {"eV": 3.75, "spin": "down", "filling": 0.0, "share_on_the_near_atoms": 0.8, "largest_shares": {"N155": 0.62, "O270": 0.13}}], "included_correction_for_periodic_images_eV": 0.12, "near_atoms_angstrom": {"O270": [0.36, 0.18, -1.07], "Ga153": [0.65, -1.53, -0.27], "N155": [1.57, 0.02, 0.77], "Ga131": [-1.2, 1.02, -1.3], "Ga137": [2.15, 0.92, -0.95], "N148": [-2.61, 0.29, -0.13], "N130": [-1.04, -2.24, -1.27], "O260": [0.33, -2.59, 1.17], "Si169": [1.75, 0.27, 2.44], "Ga147": [-2.57, -1.68, -0.25], "H161": [0.45, 3.08, 1.24], "Si183": [-2.82, 1.02, 1.5], "N132": [-1.05, 2.93, -1.27], "N119": [-1.14, 0.37, -3.15], "N135": [2.2, -2.26, -1.25], "O212": [-2.03, 0.34, 2.75], "O258": [0.96, -0.82, 3.32]}}, "change of HSE06's formation energy in a cell of twice the area, eV": 0.01, "higher_forms_without_the_electronic_search": {"HSE06": [{"eV_higher": 0.05, "net_spin_moment_mu_B": 1, "new_bonds_angstrom": {"Ga131–O270": 1.84, "Ga137–O270": 1.82, "Ga153–O270": 2.01}, "broken_bonds_angstrom": {"Ga131–N155": 2.87, "Ga137–N155": 3.41}}], "r²SCAN": [{"eV_higher": 0.04, "net_spin_moment_mu_B": 1, "new_bonds_angstrom": {"Ga131–O270": 1.84, "Ga137–O270": 1.82, "Ga153–O270": 2.01}, "broken_bonds_angstrom": {"Ga131–N155": 2.83, "Ga137–N155": 3.41}}, {"eV_higher": 0.3, "net_spin_moment_mu_B": 1, "new_bonds_angstrom": {"Ga131–O270": 1.87, "Ga137–O270": 2.06, "Ga153–O270": 2.11}, "broken_bonds_angstrom": {"N119–Ga131": 3.26}}, {"eV_higher": 0.52, "net_spin_moment_mu_B": 1, "new_bonds_angstrom": {"Ga117–O270": 2.11, "Ga131–O270": 1.86, "Ga153–O270": 1.82}, "broken_bonds_angstrom": {"N130–Ga153": 3.07, "Ga131–N155": 2.96}}, {"eV_higher": 1.14, "net_spin_moment_mu_B": 1, "new_bonds_angstrom": {"Ga99–O270": 1.81, "Ga105–O270": 1.86, "Ga117–O270": 1.97, "N119–Ga153": 1.9}, "broken_bonds_angstrom": {"Ga99–N119": 3.89, "Ga105–N119": 2.73}}, {"eV_higher": 1.62, "net_spin_moment_mu_B": 1, "new_bonds_angstrom": {"Ga131–O270": 1.88, "Ga147–O270": 1.82, "Ga153–O270": 1.89}, "broken_bonds_angstrom": {"N130–Ga147": 3.18}}]}}, {"charge": "−2", "formation_energy_eV": {"HSE06": 5.57, "HISS": 6.29, "r²SCAN": 4.11}, "in_HSE06": {"net_spin_moment_mu_B": 0, "atoms": [{"atom": "O270", "bonds_angstrom": {"Ga131": 1.816, "Ga137": 1.94, "Ga153": 1.949}, "bond_angles_degrees": [92.4, 114.8, 117.0], "iao_charge": -0.78}, {"atom": "Ga131", "bonds_angstrom": {"O270": 1.816, "N132": 1.929, "N119": 1.984, "N148": 2.0}, "bond_angles_degrees": [79.0, 108.6, 111.0, 115.9, 118.0, 120.0], "iao_charge": 0.93, "iao_charge_in_the_clean_stack": 0.88}, {"atom": "N155", "bonds_angstrom": {"Si169": 1.64, "Ga153": 1.941, "Ga137": 1.942}, "bond_angles_degrees": [92.6, 128.1, 130.5], "iao_charge": -1.06, "iao_charge_in_the_clean_stack": -0.88}], "new_bonds_angstrom": {"Ga131–O270": 1.82, "Ga137–O270": 1.94, "Ga153–O270": 1.95}, "broken_bonds_angstrom": {"Ga131–N155": 3.26}, "largest_move_of_a_host_atom_angstrom": {"within 5 Å": 0.85, "beyond": 0.48}, "localised_orbitals": [{"eV": 0.89, "spin": "both", "filling": 1.0, "share_on_the_near_atoms": 0.75, "largest_shares": {"O270": 0.31, "N155": 0.2, "N119": 0.13, "N156": 0.05}}, {"eV": 1.07, "spin": "both", "filling": 1.0, "share_on_the_near_atoms": 0.73, "largest_shares": {"N120": 0.23, "N155": 0.18, "O270": 0.12, "N130": 0.06}}, {"eV": 1.7, "spin": "both", "filling": 1.0, "share_on_the_near_atoms": 0.78, "largest_shares": {"N155": 0.63}}], "included_correction_for_periodic_images_eV": 0.45, "near_atoms_angstrom": {"N155": [1.26, 0.15, 0.78], "O270": [0.45, 0.03, -1.45], "Ga153": [0.65, -1.43, -0.17], "Ga131": [-1.11, 0.96, -1.31], "Ga137": [2.05, 0.92, -0.82], "N148": [-2.58, 0.27, -0.14], "N130": [-1.06, -2.24, -1.26], "O260": [0.32, -2.6, 1.18], "Si169": [1.7, 0.27, 2.36], "Ga147": [-2.58, -1.7, -0.24], "N132": [-1.02, 2.88, -1.26], "Si183": [-2.8, 1.0, 1.49], "N135": [2.19, -2.25, -1.23], "H161": [0.45, 3.15, 1.28], "O212": [-2.04, 0.32, 2.75], "N119": [-1.18, 0.38, -3.21], "O258": [1.0, -0.83, 3.32]}}, "change of HSE06's formation energy in a cell of twice the area, eV": 0.09, "higher_forms_without_the_electronic_search": {"r²SCAN": [{"eV_higher": 0.25, "net_spin_moment_mu_B": 0, "new_bonds_angstrom": {"Ga131–O270": 1.91, "Ga137–O270": 1.85, "Ga153–O270": 1.98}, "broken_bonds_angstrom": {"N119–Ga131": 2.99, "Ga137–N155": 3.1}}, {"eV_higher": 0.74, "net_spin_moment_mu_B": 0, "new_bonds_angstrom": {"Ga117–O270": 2.01, "Ga129–O270": 1.8, "N130–Ga131": 1.88, "Ga147–O270": 2.04}, "broken_bonds_angstrom": {"Ga129–N130": 3.55, "Ga131–N155": 2.83}}]}}], "to_add_to_HSE06's_formation_energies_eV": {"with O from amorphous SiO₂ that is in equilibrium with the element Si": 4.29}, "agreement_of_the_functionals": {"formation_energies_of_one_sign": "5 of 5"}, "run_times": ["r²SCAN relaxation in our DFT code (269 atoms): 61 s on 16 vCPUs (AMD EPYC).", "search of the defect's forms with the learned potential PET-MAD, 2 runs (270 atoms): 203 to 298 s each on 16 vCPUs (Intel Xeon).", "r²SCAN single point with a search for lower states in our DFT code (269 atoms): 144 s on 16 vCPUs (AMD EPYC).", "r²SCAN rough single points on the proposed forms in our DFT code, 5 runs (270 atoms): 113 to 337 s each on 16 vCPUs (AMD EPYC, AMD EPYC 9755, Intel Xeon).", "r²SCAN relaxation in our DFT code, 44 runs (269 to 270 atoms): 11 to 27 s each on one H100.", "relaxations with a learned potential, and not DFT, 10 runs (270 atoms): 7 to 18 s each on one shared H100.", "r²SCAN single point with a search for lower states in our DFT code, 6 runs (270 atoms): 13 to 25 s each on one H100.", "HSE06 relaxation in our DFT code (269 atoms): 459 s on 16 vCPUs (AMD EPYC).", "HSE06 single point with a search for lower states in our DFT code (269 atoms): 43 s on one H200.", "HSE06 relaxation in our DFT code, 12 runs (270 to 539 atoms): 17 to 121 s each on one H100.", "HSE06 single point with a search for lower states in our DFT code, 11 runs (270 atoms): 42 to 156 s each on one H100.", "HISS single point with a search for lower states in our DFT code, 5 runs (270 atoms): 57 to 97 s each on one H100.", "HISS single point with a search for lower states in our DFT code (269 atoms): 66 s on one H200.", "TASK single point with a search for lower states in our DFT code, 5 runs (270 atoms): 13 to 26 s each on one H100.", "TASK single point with a search for lower states in our DFT code (269 atoms): 142 s on 16 vCPUs (AMD EPYC).", "HSE06 relaxation in our DFT code (538 atoms): 42 s on one H200."]}